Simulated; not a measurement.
{"formula": "Ca2TaWO6", "space_group": "P2_1/c", "property": "relaxed structure and formation energy", "method": {"name": "r²SCAN+U (U = 3 eV on W)", "program": "dft", "known_error": "On oxides and halides with a U in our tests, it missed measured formation enthalpies by 0.03 eV per atom and volumes by 1% on average. Its competing phases and elements may have used any of our builds. Put on one zero, their energies agreed within 0.13 meV per atom in nine of ten, but about one magnetic run in fifty ended in another state."}, "notes": ["The values with spin–orbit coupling rest on a further run, with no atom moved and the spins started along c. All the others leave it out.", "The hull is built from a list of measured and predicted phases of these elements, in the same method. Most of those were relaxed by a learned potential and then loosely by DFT, which in a few left the potential's cell as it was.", "The energies of the metals with a U, and of O₂, F₂ and Cl₂, each have a shift that is fitted to measured formation enthalpies.", "A label such as O1 counts that element's sites, in the structure's order.", "The formation energy is relative to fcc Ca, bcc Ta, W's fitted energy and O₂'s fitted energy.", "A non-collinear magnetic order, of which none was calculated, may be lower.", "Its gap is called direct or indirect in the zone of the magnetic cell, which is twice as large as the crystal's primitive cell and folds its bands.", "The formation energy isn't corrected for spin–orbit coupling.", "The gap in r²SCAN+U may be too narrow, but a U on Mo or W can also open a gap in a crystal that is really a metal.", "The magnetic orders were compared without spin–orbit coupling, which is strong on W, and can change which is lowest.", "r²SCAN+U can choose the wrong magnetic order, or give one to a crystal that really has none."], "caution": "Some of these results are doubtful; see the notes after them.", "values": {"formation_energy_eV_per_atom": -3.007, "energy_above_hull_meV_per_atom": 65, "band_gap_eV": 2.36, "gap_is_direct": false, "least_direct_gap_eV": 2.39, "density_g_per_cm3": 7.32, "volume_Å3_per_atom": 12.27, "magnetic_order": "antiferromagnetic", "kind_of_order_is_decided_in_this_method": true, "net_moment_μB_per_formula_unit": 0.0, "band_gap_with_spin_orbit_eV": 2.19, "dimensions_of_bonding": 3, "is_polar": false, "nearest_neighbours_Å": {"Ta–O": 1.98, "W–O": 2.11, "Ca–O": 2.32}, "neighbours": {"Ca": "8 O at 2.32 to 2.84 Å [1 more O at 3.26 Å]", "Ta": "6 O (2 at 1.98 and 4 at 1.99 Å) [TaO₆ octahedron]", "W": "6 O (2 at 2.11, 2 at 2.12 and 2 at 2.13 Å) [WO₆ octahedron, angles 86 to 94°]", "O1": "1 Ta at 1.99 Å, 1 W at 2.12 Å and 2 Ca at 2.32 and 2.41 Å", "O2": "1 Ta at 1.99 Å, 1 W at 2.13 Å and 3 Ca (1 at 2.36, 1 at 2.58 and 1 at 2.84 Å)", "O3": "1 Ta at 1.98 Å, 1 W at 2.11 Å (Ta–O–W 150°) and 3 Ca (1 at 2.37, 1 at 2.66 and 1 at 2.72 Å)"}, "shortest_distances_of_other_pairs_Å": {"Ca–W": 3.2, "Ca–Ta": 3.23, "Ca–Ca": 3.85, "Ta–W": 3.93}, "lowest_mixture_of_other_formulas": [{"formula": "Ca4Ta2O9", "space_group": "P2_1/c", "share_of_atoms": 0.375, "formation_energy_eV_per_atom": -3.431, "structure_is_from": "the Materials Project"}, {"formula": "CaWO4", "space_group": "I4_1/a", "share_of_atoms": 0.3, "formation_energy_eV_per_atom": -2.815, "structure_is_from": "the Materials Project"}, {"formula": "Ca2Ta2O7", "space_group": "P2_1", "share_of_atoms": 0.275, "formation_energy_eV_per_atom": -3.422, "structure_is_by_analogy": true}, {"formula": "W", "share_of_atoms": 0.05}], "energy_above_that_mixture_meV_per_atom": 65}, "structure": {"cell": {"a": 5.483, "b": 5.69, "c": 9.558, "beta": 124.64}, "sites": [["Ca", "4e", 0.266, 0.0522, 0.7528], ["Ta", "2a", 0, 0, 0], ["W", "2d", 0.5, 0, 0.5], ["O", "4e", 0.1418, 0.0389, 0.2418], ["O", "4e", 0.2481, 0.7132, 0.0568], ["O", "4e", 0.3393, 0.1934, 0.0464]], "relaxed_in": "r²SCAN+U (U = 3 eV on W)", "before_relaxation": {"source": "a calculated one from the Alexandria database", "space_group": "P2_1/c", "cell": {"a": 5.557, "b": 5.761, "c": 9.702, "beta": 124.71}, "sites": [["Ca", "4e", 0.2664, 0.0523, 0.753], ["Ta", "2a", 0, 0, 0], ["W", "2d", 0.5, 0, 0.5], ["O", "4e", 0.1364, 0.0405, 0.2398], ["O", "4e", 0.2468, 0.7133, 0.0588], ["O", "4e", 0.3407, 0.1909, 0.0489]]}}, "notes_on_the_results": {"notes": ["DFT reaches this structure both by itself and after a learned potential has taken the relaxation's first steps. No distortion of lower symmetry was looked for, except any that an order of spins or orbitals brings, so the crystal may be unstable against one.", "Through its 8 O, Ca shares faces with 1 Ta and 1 W, edges with 4 Ca, 2 Ta and 2 W, and corners with 6 Ca, 1 Ta and 1 W. Through its 6 O, Ta shares faces with 2 Ca, edges with 4 Ca, and corners with 2 Ca and 6 W. Through its 6 O, W shares faces with 2 Ca, edges with 4 Ca, and corners with 2 Ca and 6 Ta.", "Another structure of this formula, one from the Materials Project in space group P2_1/m, lies 21 meV per atom above the crystal.", "The lowest calculated mixture of competing phases rests on the fitted energy of W, with which that metal's compounds are usually off by 0.1 eV for each of its atoms, and seldom by over 0.3. Alloys and other metal-rich compounds of W are left out in r²SCAN+U, and one of them might lower the mixture.", "In rougher runs, whose k-points may differ, another magnetic order lies only 1.1 meV per W above the one that is given, and has a gap in r²SCAN+U that is about 0.3 eV narrower.", "Occupations of the d shells' natural orbitals, out of 1 for each spin, with U = 3 eV on W: W, majority 0.97 × 2, 0.96, 0.28 × 2 and minority 0.25 × 2, 0.13, 0.11 × 2.", "Its band edges weren't searched for again with spin–orbit coupling, so its gap with that may be too wide."]}, "run_times": {"relaxation_and_ground_state": ["The learned potential PET-MAD, first guess at the structure, which DFT may not use (20 atoms): 16 s on 4 vCPUs (AMD EPYC).", "r²SCAN+U single point, 7 runs (20 atoms): from 14 s (36 k-points, spin-polarised, light settings) to 22 s (40 k-points, spin-polarised, light settings) on 4 vCPUs, summing to 2.0 min.", "r²SCAN+U single point, 11 runs (spin-polarised): from 9 s (20 atoms, 36 k-points, light settings) to 43 s (40 atoms, 80 k-points) on 16 vCPUs (AMD EPYC), summing to 3.8 min.", "r²SCAN+U relaxation, 4 runs (spin-polarised): from 13 s (20 atoms, 24 k-points, 5 steps) to 31 s (20 atoms, 36 k-points, 5 steps) on 16 vCPUs (AMD EPYC), summing to 1.7 min.", "r²SCAN+U single point with band energies, 4 runs (40 atoms, spin-polarised): from 24 s (12 k-points, bands at 13 k-points) to 2.8 min (80 k-points, bands at 74 k-points) on 16 vCPUs (AMD EPYC), summing to 6.6 min.", "r²SCAN+U+SOC single point with band energies (40 atoms, 12 k-points, bands at 13 k-points): 65 s on 16 vCPUs (AMD EPYC).", "Together these used 3.6 vCPU-hours."]}}